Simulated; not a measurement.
{"formula": "Na2HPO4·H2O", "space_group": "P-1", "property": "Seebeck coefficient against doping and temperature", "of": {"carriers": "electrons"}, "method": {"name": "Boltzmann equation at a constant relaxation time, on HSE06's bands with spin–orbit coupling, as our own script fitted them to its levels and r²SCAN's", "program": "The DFT code and BoltzTraP2 26.3.1", "known_error": "In our only tests with gaps over 1 eV in r²SCAN, on three oxides and TiCoSb, whose gaps reach 2.2 eV, it fell short of all 14 measured coefficients, typically by a third."}, "notes": ["BoltzTraP2 interpolated the bands from 200 k-points that symmetry leaves distinct, and misses further points near the edges by about 1 meV.", "Each mass is that of one parabolic band with as many electrons and the same conductivity or Seebeck coefficient.", "The values without an axis are for grains of all orientations side by side. In so low a symmetry the axes are the conductivity's principal ones, which are found anew at each doping and temperature.", "While one sign of carrier conducts, the coefficient depends on how the relaxation time changes with energy, and not on its length. The second set of values has scattering in proportion to the density of states, which in doped crystals missed measurements by more, nearly always falling short, and sometimes had the wrong sign.", "The highest power factor is sought among the dopings of 10¹⁷ to 10²¹ per cm³ that give the coefficient the carriers' own sign, and leave the Fermi level within 0.5 eV of the gap.", "Doping only moves the Fermi level in the static crystal's bands, which is crude at 10²¹ per cm³. Phonon drag and polarons are left out, and whether the crystal can be so doped or so heated isn't calculated.", "The remaining notes are on the crystal's structure and ground state.", "The gap in r²SCAN is typically 20 to 30% too narrow, by our tests."], "caution": "Some of these results are doubtful; see the notes after them.", "values": {"net_doping_per_cm3": [1e+18, 1e+19, 1e+20, 1e+21], "seebeck_coefficient_microvolt_per_K": {"300 K": [-405, -214, -69, null], "600 K": [-494, -299, -124, null], "900 K": [-548, -351, -166, null]}, "seebeck_coefficient_with_scattering_by_density_of_states_microvolt_per_K": {"300 K": [-356, -172, -46, null], "600 K": [-447, -253, -89, null], "900 K": [-499, -303, -125, null]}, "seebeck_coefficient_by_axis_microvolt_per_K": {"best conducting": {"300 K": [-405, -214, -69, null], "600 K": [-495, -299, -124, null], "900 K": [-548, -351, -166, null]}, "second": {"300 K": [-405, -214, -68, null], "600 K": [-494, -299, -124, null], "900 K": [-547, -350, -166, null]}, "third": {"300 K": [-405, -214, -69, null], "600 K": [-494, -299, -124, null], "900 K": [-548, -351, -166, null]}}, "conductivity_over_relaxation_time_1e18_per_ohm_m_s": {"300 K": [0.056, 0.55, 5.4, null], "600 K": [0.055, 0.54, 5.3, null], "900 K": [0.054, 0.53, 5.3, null]}, "conductivity_over_relaxation_time_by_axis_1e18_per_ohm_m_s": {"best conducting": {"300 K": [0.057, 0.57, 5.5, null], "600 K": [0.056, 0.56, 5.5, null], "900 K": [0.055, 0.55, 5.4, null]}, "second": {"300 K": [0.055, 0.55, 5.4, null], "600 K": [0.054, 0.54, 5.3, null], "900 K": [0.053, 0.53, 5.2, null]}, "third": {"300 K": [0.055, 0.54, 5.3, null], "600 K": [0.054, 0.54, 5.2, null], "900 K": [0.053, 0.53, 5.2, null]}}, "fermi_level_above_the_conduction_band_bottom_eV": {"300 K": [-0.06, 0.01, 0.15, null], "600 K": [-0.17, -0.04, 0.14, null], "900 K": [-0.3, -0.12, 0.11, null]}, "conductivity_mass_in_electron_masses": {"300 K": [0.51, 0.51, 0.52, null], "600 K": [0.52, 0.52, 0.53, null], "900 K": [0.53, 0.53, 0.54, null]}, "seebeck_mass_in_electron_masses": {"300 K": [0.5, 0.5, 0.51, null], "600 K": [0.5, 0.5, 0.51, null], "900 K": [0.51, 0.51, 0.51, null]}, "highest_power_factor_over_relaxation_time_1e10_W_per_m_K2_s": {"300 K": 3.0, "600 K": 8.3, "900 K": 15}, "doping_at_that_power_factor_per_cm3": {"300 K": 3e+19, "600 K": 9e+19, "900 K": 2e+20}, "seebeck_coefficient_at_that_power_factor_microvolt_per_K": {"300 K": -130, "600 K": -132, "900 K": -135}, "gap_of_these_bands_eV": 6.83}, "structure": {"cell": {"a": 5.547, "b": 5.689, "c": 7.894, "alpha": 103.38, "beta": 107.89, "gamma": 102.33}, "sites": [["Na", "2i", 0.0166, 0.1647, 0.2147], ["Na", "2i", 0.2329, 0.7771, 0.4301], ["H", "2i", 0.2505, 0.3623, 0.9437], ["H", "2i", 0.3007, 0.7829, 0.1156], ["H", "2i", 0.4454, 0.0719, 0.1589], ["P", "2i", 0.3695, 0.4151, 0.7057], ["O", "2i", 0.2048, 0.2682, 0.8084], ["O", "2i", 0.2715, 0.9414, 0.0992], ["O", "2i", 0.2707, 0.6413, 0.6883], ["O", "2i", 0.3038, 0.2142, 0.5203], ["O", "2i", 0.3323, 0.5058, 0.1715]], "relaxed_in": "r²SCAN", "starting_structure": "a calculated one from the Materials Project"}, "ground_state": {"method": "r²SCAN", "program": "dft", "energy_above_hull_meV_per_atom": 0, "magnetic_order": "none"}, "notes_on_the_results": {"notes": ["The bands are r²SCAN's, corrected by a fit to HSE06's own levels at 41 k-points. Near the edges the fit misses a point that is left out of it by about 2 meV, on average.", "The bands have a gap of 6.83 eV, against a gap of 5.70 eV in r²SCAN with spin–orbit coupling.", "Within 0.3 eV of their bottom, the conduction bands have minima at Γ (one valley).", "A null Seebeck coefficient at one doping is where the Fermi level would lie over 0.5 eV beyond the gap, which wasn't calculated."]}, "run_times": {"this_property": ["r²SCAN+SOC single point with band energies, 5 runs (22 atoms, 48 k-points): from 10 s (bands at 10 k-points) to 29 s (bands at 107 k-points) on 16 vCPUs (AMD EPYC), summing to 91 s.", "Gaussian-process model of a hybrid's correction to the bands, 3 runs: 2 s each on 4 vCPUs (AMD EPYC), summing to 6 s.", "HSE06+SOC single point with band energies, 2 runs (22 atoms, 18 k-points, light settings): 79 s (bands at 18 k-points) and 80 s (bands at 13 k-points) on 16 vCPUs (AMD EPYC).", "BoltzTraP2, band interpolation and Boltzmann transport (22 atoms, 8 bands, 200 irreducible k-points): 6 s on 4 vCPUs (AMD EPYC).", "BoltzTraP2, band interpolation and search for valleys (22 atoms, 8 bands, 200 irreducible k-points): 4 s on 4 vCPUs (AMD EPYC).", "Together these used 68 vCPU-minutes."]}}